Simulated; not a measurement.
{"formula": "Sc2O3", "space_group": "C2/m", "property": "shifts of the vibrations at Γ with pressure", "method": {"name": "harmonic modes at Γ, from force constants by perturbation theory in r²SCAN, in cells with 2% less and more volume, with the shape and atoms relaxed", "program": "The DFT code, with our own scripts for the modes and their slopes", "known_error": "In our tests on 14 insulators without moments, half of 62 measured slopes, all under 10 cm⁻¹ per GPa, were met within 0.4, and nine in ten within 1.1."}, "notes": ["A Grüneisen parameter is −d ln ν/d ln V, and a slope is that times the frequency over the bulk modulus, both at zero pressure and 0 K.", "In our tests, two codes' Grüneisen parameters differed by up to 0.15 for lines above 170 cm⁻¹, and mostly by up to 0.4 for those from 90 to 150, and none under 90 was compared. For a line near 90 cm⁻¹ that pressure softens fast, they were −5.9 and −4.4.", "Polar modes are taken at their transverse frequencies.", "The cell's angles change too, so the axes' changes needn't add up to the volume's.", "The remaining notes are on the crystal's structure and ground state.", "The gap in r²SCAN is typically 20 to 30% too narrow, by our tests."], "caution": "The crystal's structure or ground state is in some doubt; see the notes after the results.", "structure": {"cell": {"a": 13.244, "b": 3.192, "c": 7.995, "beta": 100.61}, "sites": [["Sc", "4i", 0.1358, 0, 0.4867], ["Sc", "4i", 0.1917, 0, 0.1365], ["Sc", "4i", 0.4689, 0, 0.184], ["O", "2a", 0, 0, 0], ["O", "4i", 0.033, 0, 0.6586], ["O", "4i", 0.2907, 0, 0.3785], ["O", "4i", 0.3263, 0, 0.0349], ["O", "4i", 0.3741, 0, 0.7206]], "relaxed_in": "r²SCAN", "starting_structure": "a calculated one from the Open Quantum Materials Database"}, "values": {"highest_mode_slope_cm-1_per_GPa": 4.1, "highest_mode_gruneisen_parameter": 1.13, "least_gruneisen_parameter_of_modes_from_50_cm-1": -0.3, "modes": [{"frequency_cm-1": 120, "symmetry": "Bg", "allowed_in": "Raman", "gruneisen_parameter": 1.9, "slope_cm-1_per_GPa": 1.2, "kinetic_energy_and_motion": "Sc 80%, O 20%"}, {"frequency_cm-1": 130, "symmetry": "Au", "allowed_in": "infrared", "gruneisen_parameter": 2.0, "slope_cm-1_per_GPa": 1.4, "kinetic_energy_and_motion": "Sc 75%, O 25%"}, {"frequency_cm-1": 151, "symmetry": "Bu", "allowed_in": "infrared", "gruneisen_parameter": -0.3, "slope_cm-1_per_GPa": -0.2, "kinetic_energy_and_motion": "O 59%, Sc 41%"}, {"frequency_cm-1": 153, "symmetry": "Ag", "allowed_in": "Raman", "gruneisen_parameter": 3.6, "slope_cm-1_per_GPa": 2.9, "kinetic_energy_and_motion": "Sc 73%, O 27%"}, {"frequency_cm-1": 178, "symmetry": "Au", "allowed_in": "infrared", "gruneisen_parameter": 1.51, "slope_cm-1_per_GPa": 1.4, "kinetic_energy_and_motion": "Sc 89%"}, {"frequency_cm-1": 180, "symmetry": "Bg", "allowed_in": "Raman", "gruneisen_parameter": 1.85, "slope_cm-1_per_GPa": 1.8, "kinetic_energy_and_motion": "Sc 90%"}, {"frequency_cm-1": 181, "symmetry": "Bu", "allowed_in": "infrared", "gruneisen_parameter": 3.24, "slope_cm-1_per_GPa": 3.1, "kinetic_energy_and_motion": "O 52%, Sc 48%"}, {"frequency_cm-1": 188, "symmetry": "Bu", "allowed_in": "infrared", "gruneisen_parameter": 3.25, "slope_cm-1_per_GPa": 3.2, "kinetic_energy_and_motion": "Sc 74%, O 26%"}, {"frequency_cm-1": 199, "symmetry": "Ag", "allowed_in": "Raman", "gruneisen_parameter": 1.75, "slope_cm-1_per_GPa": 1.8, "kinetic_energy_and_motion": "Sc 60%, O 40%"}, {"frequency_cm-1": 216, "symmetry": "Bg", "allowed_in": "Raman", "gruneisen_parameter": 1.0, "slope_cm-1_per_GPa": 1.1, "kinetic_energy_and_motion": "Sc 92%"}, {"frequency_cm-1": 229, "symmetry": "Ag", "allowed_in": "Raman", "gruneisen_parameter": 1.65, "slope_cm-1_per_GPa": 2.0, "kinetic_energy_and_motion": "Sc 78%, O 22%"}, {"frequency_cm-1": 245, "symmetry": "Ag", "allowed_in": "Raman", "gruneisen_parameter": 2.38, "slope_cm-1_per_GPa": 3.1, "kinetic_energy_and_motion": "Sc 63%, O 37%"}, {"frequency_cm-1": 262, "symmetry": "Bu", "allowed_in": "infrared", "gruneisen_parameter": 2.08, "slope_cm-1_per_GPa": 2.9, "kinetic_energy_and_motion": "Sc 57%, O 43%"}, {"frequency_cm-1": 296, "symmetry": "Ag", "allowed_in": "Raman", "gruneisen_parameter": 1.55, "slope_cm-1_per_GPa": 2.4, "kinetic_energy_and_motion": "O 52%, Sc 48%"}, {"frequency_cm-1": 297, "symmetry": "Au", "allowed_in": "infrared", "gruneisen_parameter": 3.66, "slope_cm-1_per_GPa": 5.8, "kinetic_energy_and_motion": "O 80%, Sc 20%; stretches Sc–O"}, {"frequency_cm-1": 299, "symmetry": "Bu", "allowed_in": "infrared", "gruneisen_parameter": 2.22, "slope_cm-1_per_GPa": 3.5, "kinetic_energy_and_motion": "O 83%, Sc 17%"}, {"frequency_cm-1": 326, "symmetry": "Bu", "allowed_in": "infrared", "gruneisen_parameter": 2.77, "slope_cm-1_per_GPa": 4.8, "kinetic_energy_and_motion": "O 62%, Sc 38%; stretches Sc–O"}, {"frequency_cm-1": 332, "symmetry": "Bg", "allowed_in": "Raman", "gruneisen_parameter": 3.04, "slope_cm-1_per_GPa": 5.4, "kinetic_energy_and_motion": "O 88%; stretches Sc–O"}, {"frequency_cm-1": 336, "symmetry": "Au", "allowed_in": "infrared", "gruneisen_parameter": 2.33, "slope_cm-1_per_GPa": 4.2, "kinetic_energy_and_motion": "O 92%; stretches Sc–O"}, {"frequency_cm-1": 356, "symmetry": "Ag", "allowed_in": "Raman", "gruneisen_parameter": 1.65, "slope_cm-1_per_GPa": 3.1, "kinetic_energy_and_motion": "Sc 75%, O 25%"}, {"frequency_cm-1": 364, "symmetry": "Bu", "allowed_in": "infrared", "gruneisen_parameter": 1.86, "slope_cm-1_per_GPa": 3.6, "kinetic_energy_and_motion": "Sc 54%, O 46%"}, {"frequency_cm-1": 384, "symmetry": "Ag", "allowed_in": "Raman", "gruneisen_parameter": 1.66, "slope_cm-1_per_GPa": 3.4, "kinetic_energy_and_motion": "Sc 56%, O 44%"}, {"frequency_cm-1": 394, "symmetry": "Ag", "allowed_in": "Raman", "gruneisen_parameter": 0.98, "slope_cm-1_per_GPa": 2.1, "kinetic_energy_and_motion": "Sc 51%, O 49%"}, {"frequency_cm-1": 402, "symmetry": "Bu", "allowed_in": "infrared", "gruneisen_parameter": 1.33, "slope_cm-1_per_GPa": 2.8, "kinetic_energy_and_motion": "O 64%, Sc 36%; stretches Sc–O"}, {"frequency_cm-1": 406, "symmetry": "Au", "allowed_in": "infrared", "gruneisen_parameter": 1.52, "slope_cm-1_per_GPa": 3.3, "kinetic_energy_and_motion": "O 81%, Sc 19%; stretches Sc–O"}, {"frequency_cm-1": 430, "symmetry": "Bu", "allowed_in": "infrared", "gruneisen_parameter": 1.86, "slope_cm-1_per_GPa": 4.2, "kinetic_energy_and_motion": "O 50%, Sc 50%"}, {"frequency_cm-1": 433, "symmetry": "Au", "allowed_in": "infrared", "gruneisen_parameter": 1.53, "slope_cm-1_per_GPa": 3.5, "kinetic_energy_and_motion": "O 88%"}, {"frequency_cm-1": 437, "symmetry": "Bg", "allowed_in": "Raman", "gruneisen_parameter": 1.67, "slope_cm-1_per_GPa": 3.9, "kinetic_energy_and_motion": "O 90%; stretches Sc–O"}, {"frequency_cm-1": 453, "symmetry": "Ag", "allowed_in": "Raman", "gruneisen_parameter": 1.31, "slope_cm-1_per_GPa": 3.1, "kinetic_energy_and_motion": "O 68%, Sc 32%"}, {"frequency_cm-1": 462, "symmetry": "Bg", "allowed_in": "Raman", "gruneisen_parameter": 1.59, "slope_cm-1_per_GPa": 3.9, "kinetic_energy_and_motion": "O 90%; stretches Sc–O"}, {"frequency_cm-1": 462, "symmetry": "Bu", "allowed_in": "infrared", "gruneisen_parameter": 1.45, "slope_cm-1_per_GPa": 3.6, "kinetic_energy_and_motion": "O 86%"}, {"frequency_cm-1": 475, "symmetry": "Bg", "allowed_in": "Raman", "gruneisen_parameter": 1.19, "slope_cm-1_per_GPa": 3.0, "kinetic_energy_and_motion": "O 94%"}, {"frequency_cm-1": 475, "symmetry": "Au", "allowed_in": "infrared", "gruneisen_parameter": 1.65, "slope_cm-1_per_GPa": 4.2, "kinetic_energy_and_motion": "O 89%; stretches Sc–O"}, {"frequency_cm-1": 481, "symmetry": "Ag", "allowed_in": "Raman", "gruneisen_parameter": 1.25, "slope_cm-1_per_GPa": 3.2, "kinetic_energy_and_motion": "O 92%"}, {"frequency_cm-1": 535, "symmetry": "Bu", "allowed_in": "infrared", "gruneisen_parameter": 1.34, "slope_cm-1_per_GPa": 3.8, "kinetic_energy_and_motion": "O 89%"}, {"frequency_cm-1": 547, "symmetry": "Ag", "allowed_in": "Raman", "gruneisen_parameter": 1.2, "slope_cm-1_per_GPa": 3.5, "kinetic_energy_and_motion": "O 82%, Sc 18%; stretches Sc–O"}, {"frequency_cm-1": 568, "symmetry": "Ag", "allowed_in": "Raman", "gruneisen_parameter": 1.21, "slope_cm-1_per_GPa": 3.7, "kinetic_energy_and_motion": "O 87%; stretches Sc–O"}, {"frequency_cm-1": 584, "symmetry": "Bu", "allowed_in": "infrared", "gruneisen_parameter": 1.13, "slope_cm-1_per_GPa": 3.5, "kinetic_energy_and_motion": "O 95%; stretches Sc–O"}, {"frequency_cm-1": 631, "symmetry": "Bu", "allowed_in": "infrared", "gruneisen_parameter": 1.05, "slope_cm-1_per_GPa": 3.5, "kinetic_energy_and_motion": "O 96%; stretches Sc–O"}, {"frequency_cm-1": 677, "symmetry": "Ag", "allowed_in": "Raman", "gruneisen_parameter": 1.44, "slope_cm-1_per_GPa": 5.2, "kinetic_energy_and_motion": "O 94%; stretches Sc–O"}, {"frequency_cm-1": 680, "symmetry": "Bu", "allowed_in": "infrared", "gruneisen_parameter": 1.04, "slope_cm-1_per_GPa": 3.8, "kinetic_energy_and_motion": "O 79%, Sc 21%; stretches Sc–O"}, {"frequency_cm-1": 686, "symmetry": "Ag", "allowed_in": "Raman", "gruneisen_parameter": 1.13, "slope_cm-1_per_GPa": 4.1, "kinetic_energy_and_motion": "O 82%, Sc 18%; stretches Sc–O"}], "bulk_modulus_GPa": 188, "percent_change_of_axes_for_1_percent_of_volume": {"a": 0.45, "b": 0.29, "c": 0.27}}, "measured": ["Measured on Sc2O3 (Ia-3): bulk modulus 188 GPa (isothermal).", "Measured on Sc2O3 (Ia-3): bulk modulus 154 GPa.", "Measured on Sc2O3 (Ia-3): bulk modulus 189 GPa (powder, equation of state)."], "ground_state": {"method": "r²SCAN", "program": "dft", "energy_above_hull_meV_per_atom": 66, "magnetic_order": "none"}, "notes_on_the_results": {"notes": ["A separate calculation of its harmonic spectrum, by frozen waves, found no imaginary mode at its own wavevectors.", "The remaining notes are on the crystal's structure and ground state.", "The crystal lies 66 meV per atom above another structure of this formula, a measured one (COD 4501808) in space group Ia-3."]}, "run_times": {"this_property": ["r²SCAN relaxation in a fixed cell, 7 runs (15 atoms, 240 k-points): from 13 s (2 steps) to 22 s (4 steps) on 16 vCPUs (AMD EPYC), summing to 1.9 min.", "r²SCAN DFPT Γ-point phonons with their ground state, 3 runs (15 atoms, 60 k-points): 19 to 27 s each on 16 vCPUs (AMD EPYC), summing to 67 s.", "Together these used 48 vCPU-minutes."]}}